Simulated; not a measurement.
{"material": "amorphous As₃₆Ge₂₄Te₄₀", "family": "selector and phase-change alloys", "design": {"base": "As", "second": "Ge", "second_percent": 24, "third": "Te", "third_percent": 40, "fourth": null, "fourth_percent": 0}, "nominal_atomic_percent": {"As": 36.0, "Ge": 24.0, "Te": 40.0}, "method": "One cell of this glass, which learned potentials quenched from the melt and DFT then relaxed. One cell's values scatter about the glass's. The melts were cooled under a load, which was chosen to bring six trial glasses near their measured densities. So fast a quench leaves more disorder than a real glass has, and the composition may really crystallise or unmix. VASP then calculated the cells in r²SCAN+rVV10 at one k-point, without spin. A cell counts as relaxed if no force is over 0.15 eV/Å. A learned potential proposes how the ions follow a strain or a field, and directions in which it slides are pinned. That can leave one cell's modulus a fifth too high. The moduli are Voigt's averages, an upper bound. Neighbours are counted within 0.4 Å of the sum of their covalent radii but not across four-membered rings, and their means are over the atoms. The mean bond length averages each kind of bond's median. The formation energy is from the elements' crystals and molecules, whose runs had their own cutoff and k-meshes, with no correction. The electrons' responses are plain r²SCAN's. The spectrum is of independent electrons on a finer mesh, with the empty bands raised by HSE06's shift. Tauc's line is fitted where α is 100,000 to 400,000 per cm. The index is at 1550 nm, from that spectrum alone. The index leaves out the defects' absorption, below the Tauc gap or under 0.25 eV in r²SCAN. A nearly gapless cell's index can be a fifth from the others'.", "check_against_measurements": {"summary": "Against measurements on chalcogenide films and glasses, this method's mean error, and its root-mean-square error in a change, were: density 3% low and 4% (32 cases, and 1 with no value); Young's modulus 14% low and 20% (32 cases); index 7% high and 11% (18 cases); dielectric constant κ 4% high and 24% (8 cases, and 2 with no value); Tauc gap 22% low and 29% (27 cases). Over amorphous materials of all sorts, they were 1% high and 2% for 50 bond lengths, and 1% high and 13% for 53 coordination numbers. Between like materials the Tauc gap did no better than predicting no change. There were too few cases to judge dielectric constant κ. No formation energy or thermal conductivity was compared.", "properties": {"density": {"bar": "met", "least_change_taken_as_resolved": "10%"}, "Young's modulus": {"bar": "missed, with an error in a change of 20%, against a bar of 13% and 44% for predicting no change", "least_change_taken_as_resolved": "22%"}, "refractive index": {"bar": "missed, with an error in a change of 11%, against a bar of 3.5% and 22% for predicting no change", "least_change_taken_as_resolved": "13%"}, "mean bond length": {"bar": "missed, with an error in a change of 2.7% among films, against a bar of 2% and 22% for predicting no change", "least_change_taken_as_resolved": "4%"}, "mean coordination number": {"bar": "missed, with an error in a change of 13% (15% among films), against a bar of 10% and 69% for predicting no change", "least_change_taken_as_resolved": "17%"}}, "failed": {"Tauc gap, between like materials": "an error in a change of 29%, against a bar of 9% and 24% for predicting no change"}}, "atoms_in_the_cell": {"As": 36, "Ge": 24, "Te": 40}, "density_g_per_cm3": 5.082, "youngs_modulus_gpa": 23.21, "mean_coordination": 2.84, "mean_bond_length_angstrom": 2.575, "formation_energy_ev_per_atom": 0.082, "bulk_modulus_gpa": 17.39, "shear_modulus_gpa": 9.084, "failures": [], "structure_from_the_learned_potential": {"cubic_cell_side_angstrom": 14.455, "positions_angstrom": {"As": [[7.569, 7.572, 5.613], [1.932, 2.411, 7.089], [14.376, 2.728, 5.716], [1.313, 1.99, 2.108], [5.542, 6.747, 4.496], [6.702, 11.045, 5.584], [4.493, 13.63, 13.865], [9.639, 8.84, 0.561], [4.791, 2.865, 8.361], [14.16, 3.827, 2.607], [10.822, 12.939, 6.436], [13.806, 13.602, 11.483], [6.629, 9.199, 7.257], [5.792, 2.798, 12.496], [7.617, 13.001, 13.309], [9.136, 9.416, 12.626], [4.342, 10.568, 5.053], [4.727, 8.803, 3.388], [12.563, 11.971, 10.115], [11.99, 12.74, 4.27], [1.442, 9.596, 8.779], [11.233, 12.643, 0.033], [0.993, 3.712, 8.941], [10.081, 9.569, 4.445], [14.152, 1.858, 9.911], [1.145, 4.492, 4.472], [7.334, 3.414, 1.877], [11.144, 6.977, 0.118], [9.985, 11.718, 3.311], [7.707, 9.418, 3.985], [10.284, 12.884, 10.611], [11.082, 8.985, 11.141], [4.618, 1.765, 10.61], [3.912, 9.969, 11.667], [1.691, 12.925, 11.167], [2.975, 3.047, 3.606]], "Ge": [[3.968, 2.767, 14.208], [8.126, 1.776, 3.541], [14.076, 10.341, 5.301], [8.966, 2.328, 0.307], [4.534, 11.699, 0.945], [12.83, 7.153, 1.869], [12.518, 8.075, 12.854], [9.718, 11.801, 12.731], [6.052, 14.398, 9.753], [1.962, 0.265, 8.563], [5.728, 5.168, 8.056], [1.53, 10.419, 11.171], [6.874, 4.878, 11.743], [12.744, 13.219, 7.981], [11.118, 10.638, 1.435], [12.703, 5.481, 10.25], [10.729, 4.306, 2.993], [2.112, 13.928, 13.425], [11.813, 0.517, 2.923], [13.417, 12.337, 13.539], [10.456, 10.505, 6.668], [6.922, 2.186, 7.278], [8.324, 1.47, 12.415], [3.852, 7.605, 10.992]], "Te": [[5.594, 7.778, 14.233], [8.481, 5.54, 2.811], [14.423, 6.821, 11.656], [4.444, 13.953, 7.684], [12.149, 6.139, 4.164], [3.864, 12.521, 3.351], [1.057, 8.054, 5.516], [3.834, 10.566, 8.934], [1.727, 2.062, 13.001], [8.784, 9.938, 8.559], [11.36, 3.344, 0.645], [6.283, 0.856, 5.1], [7.938, 4.551, 6.774], [6.302, 6.929, 10.042], [0.537, 13.192, 0.929], [8.744, 3.49, 10.654], [12.287, 1.31, 8.16], [10.502, 2.304, 4.744], [13.415, 9.674, 2.436], [10.342, 6.556, 10.427], [12.61, 9.229, 7.281], [12.674, 3.261, 11.58], [7.035, 11.047, 0.654], [3.195, 9.671, 0.111], [4.802, 0.875, 1.346], [3.516, 6.229, 13.156], [3.763, 4.622, 1.628], [14.377, 9.876, 13.413], [0.205, 0.659, 4.09], [0.269, 5.675, 0.85], [10.906, 0.546, 12.027], [2.068, 6.998, 9.192], [2.235, 8.107, 3.022], [0.723, 12.717, 7.179], [13.54, 5.186, 7.825], [8.307, 0.418, 8.593], [3.982, 6.502, 6.614], [6.435, 12.184, 11.079], [8.969, 0.066, 1.752], [7.797, 5.901, 13.866]]}}, "structure_relaxed_by_dft": {"cubic_cell_side_angstrom": 14.61, "positions_angstrom": {"As": [[7.722, 7.613, 5.625], [1.938, 2.476, 7.131], [14.548, 2.844, 5.74], [1.144, 2.119, 2.038], [5.68, 6.733, 4.553], [6.771, 11.054, 5.557], [4.554, 13.81, 13.978], [9.734, 8.971, 0.583], [4.833, 2.725, 8.46], [14.304, 4.049, 2.684], [10.915, 13.135, 6.541], [13.928, 13.719, 11.566], [6.713, 9.225, 7.268], [5.849, 2.788, 12.651], [7.773, 13.156, 13.465], [9.221, 9.575, 12.817], [4.401, 10.553, 4.987], [4.808, 8.745, 3.361], [12.688, 12.076, 10.192], [12.072, 12.912, 4.368], [1.488, 9.766, 8.929], [11.407, 12.755, 0.035], [1.016, 3.764, 9.048], [10.24, 9.714, 4.52], [14.325, 1.898, 10.122], [1.256, 4.575, 4.509], [7.49, 3.469, 1.814], [11.225, 7.129, 0.117], [10.068, 11.871, 3.378], [7.873, 9.468, 3.995], [10.392, 12.966, 10.718], [11.131, 9.107, 11.308], [4.638, 1.764, 10.774], [3.984, 10.044, 11.846], [1.673, 13.109, 11.21], [2.916, 2.974, 3.545]], "Ge": [[4.048, 2.814, 14.391], [8.23, 1.848, 3.554], [14.276, 10.49, 5.369], [9.148, 2.325, 0.279], [4.625, 11.855, 0.896], [12.906, 7.305, 1.874], [12.621, 8.26, 13.013], [9.874, 11.948, 12.883], [6.074, 14.509, 9.97], [1.857, 0.315, 8.646], [5.706, 5.139, 8.176], [1.602, 10.571, 11.339], [6.966, 4.828, 11.855], [12.872, 13.399, 8.079], [11.231, 10.786, 1.482], [12.827, 5.58, 10.458], [10.891, 4.354, 3.035], [2.162, 14.105, 13.486], [11.883, 0.515, 2.989], [13.581, 12.436, 13.64], [10.577, 10.674, 6.746], [7.019, 2.147, 7.36], [8.489, 1.417, 12.536], [3.847, 7.654, 11.125]], "Te": [[5.55, 7.683, 14.393], [8.613, 5.537, 2.881], [14.514, 7.168, 11.639], [4.406, 14.195, 7.881], [12.267, 6.257, 4.191], [3.884, 12.545, 3.318], [1.083, 8.184, 5.621], [3.884, 10.698, 9.067], [1.838, 2.079, 13.118], [8.854, 9.977, 8.566], [11.527, 3.348, 0.697], [6.386, 0.901, 5.136], [7.977, 4.569, 6.958], [6.312, 6.878, 10.216], [0.585, 13.357, 0.831], [8.863, 3.456, 10.772], [12.53, 1.373, 8.27], [10.626, 2.319, 4.781], [13.507, 9.802, 2.45], [10.43, 6.584, 10.774], [12.781, 9.416, 7.359], [13.077, 3.403, 11.864], [7.129, 11.194, 0.6], [3.272, 9.812, 0.091], [4.767, 0.86, 1.356], [3.44, 6.246, 13.27], [3.795, 4.649, 1.672], [14.607, 10.007, 13.558], [0.089, 0.778, 4.05], [0.201, 5.841, 0.842], [11.034, 0.625, 11.909], [2.085, 7.152, 9.247], [2.308, 7.957, 3.152], [0.669, 12.917, 7.174], [13.617, 5.129, 8.014], [8.277, 0.281, 8.674], [4.117, 6.617, 6.671], [6.524, 12.288, 11.296], [9.003, 0.084, 1.771], [7.824, 5.872, 14.01]]}}, "run_times": ["melt and quench on a learned NEP in LAMMPS, and an anneal on PET-MAD-S 1.6, 6 runs (100 atoms): 1,053 to 1,197 s each on 4 vCPUs (AMD EPYC).", "r²SCAN+rVV10 relaxation in VASP, 6 runs (100 atoms): 301 to 1,341 s each on 16 vCPUs (AMD EPYC, Intel Xeon).", "r²SCAN response to a field in VASP, with no result, 3 runs: 118 to 7,532 s each on 16 vCPUs (AMD EPYC).", "r²SCAN+rVV10 elastic constants in VASP, 6 runs (100 atoms): 879 to 1,145 s each on 16 vCPUs (AMD EPYC, Intel Xeon).", "HSE06 levels in VASP, 4 runs (100 atoms): 180 to 275 s each on 16 vCPUs (AMD EPYC, Intel Xeon).", "r²SCAN optical spectrum in VASP, 4 runs (100 atoms): 399 to 803 s each on 16 vCPUs (AMD EPYC, Intel Xeon).", "r²SCAN response to a field in VASP (100 atoms): 1,895 s on 16 vCPUs (Intel Xeon).", "r²SCAN+rVV10 force constants in VASP (100 atoms): 455 s on 16 vCPUs (AMD EPYC)."]}